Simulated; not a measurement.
{"fragment": "SiH3SiH2", "formula": "Si2H5", "covered_by": "acac*, 2 in the cell, or 1.3 a nm²", "abbreviations": {"acac": "acetylacetonate, C5H7O2"}, "face": "Rh(111)", "about": "Part of a network of reactions for the thermal atomic layer deposition of Rh on itself. The slab was cut from the crystal at rev-vdW-DF2's lattice (a = 3.811 Å), and is 6.6 Å thick, with its lowest 50% of atoms held. In rev-vdW-DF2's tests of this slab with Cl, CO and an adatom, a finer k-mesh than the energies' moved an energy of adsorption by up to 0.01 eV (0.6%), a wider cell (where the site was the same) by 0.04 eV (2.1%), and more held layers by 0.06 eV (3.0%), where the percentages are of those energies' mean size. The clean slab has no moment in rev-vdW-DF2, but r²SCAN+rVV10 has a magnetic state that is 3 meV an atom lower, which isn't used.", "method": "Plane-wave PAW DFT in our DFT code. rev-vdW-DF2 made the structures and vibrations, from starts that learned potentials proposed, and r²SCAN+rVV10, optB88-vdW and RPBE are single points on those structures. optB88-vdW is close kin to rev-vdW-DF2, so their agreement shows little. RPBE has no dispersion, so it binds large fragments too weakly, to the slab and to each other. A star marks what is adsorbed. Energies are electronic, with no zero-point energy unless they say so. PET-MAD ran with D3 dispersion. The slab is Rh100, with its lowest 50 atoms held, in a cell of 1.57 nm² by 27.5 Å, with a dipole correction. Its k-mesh is 2×2 shifted for structures and 3×3 for energies, which are extrapolated from a Gaussian smearing of 0.2 eV. Each energy had a search for lower electronic states. rev-vdW-DF2's also tested for a magnet, and the other methods have spin only where it found one. In a bond or a structure the slab's atoms are marked (s) and the layer's (l), and z is from the slab's highest atom under the layer alone. Atoms count as bonded within 1.22 times the sum of their covalent radii plus 0.1 Å, and hollows of different stacking aren't told apart. Wavenumbers are with the slab held still, so by the reduced mass the stretch of a bond to one of its atoms is too low, by up to about half where that atom is much the lighter. The layer is held still too, so the stretch of a heavy atom's bond to one of its light atoms can be several times too low. The layer's copies are spectators, and whatever the equation names is added to them. Every structure has that same count, which stay whole on the slab but are arranged anew, and its energy is taken against the layer alone, as its own search arranged it, which needn't be the lowest way. What is added can squeeze the spectators into the rest of a small cell, which can cost more than on a wide face at this coverage. Only a metal atom that is added, bare or in a complex, may bond to spectators, and not if one of its ligands is their like. Any other bond to one counts as another species, and so as another step. Whether such a layer would form, or last at a process's temperature, isn't tested here.", "the_layer_alone_in_rev-vdW-DF2": {"copies_by_their_bonds": {"C to 1 Rh (×3); O to 1 Rh; O to 2 Rh": 2}}, "known_errors": ["Against 9 binding energies of H, O and small molecules on Ru, Rh and Ir, derived from measurements, the mean absolute error was 0.33 eV (29% of the mean size) in rev-vdW-DF2, 0.49 (43%) in r²SCAN+rVV10, 0.33 (29%) in optB88-vdW and 0.29 (25%) in RPBE. In rev-vdW-DF2, all of them were too strong. RPBE's error is mostly that of NH₃ and two alkanes, which it binds too weakly or not at all. In rev-vdW-DF2, 7 differences between them of over 0.2 eV (0.61 on average) were 25% off, and 100% had the right sign. So rev-vdW-DF2 missed our pass mark (0.2 eV and 25%, with differences under 50% off and 85% right in sign). Trends between faces are barely tested. No measured case had a halogen, a precursor or a large ligand, or was on Mo or a compound.", "That check is of clean faces. Among spectators only two values were checked, water's binding among O on Ru and CO's barrier to burning among O on Rh (with 0.44 of a layer, against the measured 0.5), and the mean absolute error was 0.18 eV (20% of the mean size) in rev-vdW-DF2, 0.33 (37%) in r²SCAN+rVV10, 0.18 (21%) in optB88-vdW and 0.27 (30%) in RPBE. These are too few for a pass.", "A lower arrangement may exist. A fragment that is no step's reactant has seldom had such a start.", "Of 161 random states and tops on covered faces, a search twice as long from another seed found one lower by over 0.1 eV for 29 (18%), by 1.12 eV at most, and only a higher one for 25. It found one for 1 of the 2 that had none.", "In 14 random cases with no spin in the narrower cells, VASP's r²SCAN+rVV10 gave the saddles' heights over their two ends within 0.008 eV of this program's on average (1.0% of their mean size), and 0.04 eV at worst."], "search": "The learned potential PET-MAD relaxed 56 starts, and then 48 changes to the lowest. Some were set aside, as it broke up (48 starts); it bonded to a spectator (5 starts); a spectator broke up (1 start). Another learned potential relaxed the lowest again. DFT relaxed 4 of the proposed structures.", "reaction": "2 SiH4(g) → SiH3SiH2* + 1.5 H2(g)", "its_energy_eV": {"covered": {"rev-vdW-DF2": 1.39, "optB88-vdW": 1.32, "RPBE": 1.75, "signs": "agree"}}, "in_rev-vdW-DF2": {"bonded": "it lies clear of the slab", "bonds_to_the_slab_Å": "none, and the nearest contact is 4.42 Å", "own_bonds_Å": {"Si1–H2": 1.5, "Si1–H3": 1.5, "Si1–Si4": 2.33, "Si4–H5": 1.49, "Si4–H6": 1.5, "Si4–H7": 1.49}, "bader_charge_e": 0.02, "bader_charges_e": {"Si1": 1.23, "H2": -0.62, "H3": -0.64, "Si4": 1.98, "H5": -0.64, "H6": -0.64, "H7": -0.65}, "work_function_eV": {"the_layer_alone": 4.63, "with_it": 4.68}, "moment_of_the_cell_μB": 0.99, "wavenumbers_cm-1": "32 41 54 58 77 118 181 381 393 420 562 616 838 902 915 918 2118 2124 2150 2153 2163", "to_the_nearest_spectators_Å": ["Si1–H(l) 3.17", "Si1–C(l) 3.70"], "structure_Å": "Si1 0.00 0.00 5.48; H2 0.60 0.11 4.12; H3 1.05 -0.38 6.48; Si4 -1.91 -1.33 5.63; H5 -2.95 -0.84 4.67; H6 -1.65 -2.77 5.32; H7 -2.45 -1.25 7.02; H(l) 0.64 -2.59 3.77; C(l) -1.81 1.73 2.75"}, "notes": ["On the clean face it relaxed to SiHSiH* + 3 H*.", "Some of the clean face's values are from a cell of another width."], "doubts": ["Some of these results are doubtful; see the notes after them."], "notes_on_the_results": {"doubts": ["SiH3SiH2* has a moment, but r²SCAN+rVV10 would make the whole slab a magnet. So that method ran without spin, and its energy includes rev-vdW-DF2's change with spin, of -0.28 eV."]}, "run_times": ["a search for a fragment's layers with the learned potential PET-MAD (226 atoms): 5,466 s on 16 vCPUs (AMD EPYC).", "anneals by molecular dynamics, and relaxations with a learned potential, and not DFT (128 atoms): 128 s on one shared H100.", "relaxations with a learned potential, and not DFT, 2 runs (128 to 135 atoms): 2 to 4 s each on one shared H100.", "rev-vdW-DF2 relaxation of a slab in our DFT code, 9 runs (128 to 135 atoms): 183 to 1,646 s each on 16 vCPUs (AMD EPYC).", "rev-vdW-DF2 single point on a slab in our DFT code, with a search for lower electronic states, 4 runs (128 to 135 atoms): 67 to 1,865 s each on 16 vCPUs (AMD EPYC, Intel Xeon).", "a search for a fragment's poses with the learned potential PET-MAD (107 atoms): 340 s on 16 vCPUs (AMD EPYC).", "a search for a fragment's poses among spectators with the learned potential PET-MAD (135 atoms): 1,264 s on 16 vCPUs (Intel Xeon).", "r²SCAN+rVV10 single point on a slab in our DFT code, with a search for lower electronic states, 2 runs (128 to 135 atoms): 429 to 1,068 s each on 16 vCPUs (AMD EPYC, Intel Xeon).", "optB88-vdW single point on a slab in our DFT code, with a search for lower electronic states (128 atoms): 121 s on 16 vCPUs (AMD EPYC).", "RPBE single point on a slab in our DFT code, with a search for lower electronic states (128 atoms): 111 s on 16 vCPUs (AMD EPYC).", "rev-vdW-DF2 force constants of an adsorbate by finite differences in our DFT code, 2 runs (135 atoms): 2,326 to 3,715 s each on 16 vCPUs (Intel Xeon).", "rev-vdW-DF2 single point on a slab in our DFT code, with a search for lower electronic states (135 atoms): 789 s on 32 vCPUs (Intel Xeon).", "optB88-vdW single point on a slab in our DFT code, with a search for lower electronic states (135 atoms): 570 s on 32 vCPUs (AMD EPYC).", "RPBE single point on a slab in our DFT code, with a search for lower electronic states (135 atoms): 1,163 s on 32 vCPUs (Intel Xeon)."]}